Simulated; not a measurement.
{"formula": "CaMn8S16", "space_group": "P-3m1", "property": "magnetic moments under pressure", "method": {"name": "r²SCAN+rVV10, from cells of slightly less and more volume with the shape and atoms relaxed, at 0 K", "program": "dft", "known_error": "In our tests of r²SCAN on three strongly magnetic metals, the net moment's fall with pressure was within 12% of the measured one in two of them, but three times too small in YFe₂, and in 29 crystals whose d ln m/d ln V was 1 or more, another meta-GGA found no magnetic order in half, and typically differed by a factor of two in the rest."}, "notes": ["Its molecules, chains or layers are only weakly bound to one another, so the modulus, and any slope per GPa, is rough.", "The remaining notes are on the crystal's structure and ground state.", "Without a U, r²SCAN+rVV10 can turn an insulating sulfide or selenide with moments into a metal, as r²SCAN did GaV₄S₈ in our tests, though most such metals had no gap in HSE06 either.", "r²SCAN+rVV10 can give a metal moments that are too large, or that the real one lacks, and can choose the wrong order."], "caution": "The crystal's structure or ground state is in some doubt; see the notes after the results.", "values": {"log_moment_slope_with_log_volume": 0.29, "hydrostatic_bulk_modulus_GPa": 39.9}, "structure": {"cell": {"a": 6.796, "c": 12.05}, "sites": [["Ca", "1a", 0, 0, 0], ["Mn", "2c", 0, 0, 0.2785], ["Mn", "6i", 0.4977, 0.5023, 0.2754], ["S", "2d", "1/3", "2/3", 0.1643], ["S", "2d", "1/3", "2/3", 0.6183], ["S", "6i", 0.1669, 0.8331, 0.3846], ["S", "6i", 0.167, 0.833, 0.8353]], "relaxed_in": "r²SCAN+rVV10", "starting_structure": "a guess, made by putting other elements into another crystal's structure, and relaxing or resizing it with learned potentials"}, "ground_state": {"method": "r²SCAN+rVV10", "program": "dft", "energy_above_hull_meV_per_atom": 34, "magnetic_order": "ferromagnetic", "kind_of_order_is_decided_in_this_method": false}, "notes_on_the_results": {"notes": ["With 2% less and more volume (steps of 0.02 in ln V), and the shape and atoms relaxed, in the same magnetic order, the pressure changes by +0.86 and −0.74 GPa, which is a bulk modulus of 39.9 GPa. Each 1% of volume changes a by 0.15% and c by 0.70%.", "The integral of the spin density's size, which is 1.20 μB per atom, changes by −0.59% when squeezed and by +0.56% when stretched, so d ln m/d ln V is 0.29. The net moment doesn't change.", "The remaining notes are on the crystal's structure and ground state.", "The magnetic order is undecided, since the lowest states are too close to rank with confidence."]}, "run_times": {"this_property": ["r²SCAN+rVV10 relaxation in a fixed cell, 5 runs (25 atoms, 243 k-points, spin-polarised): from 48 s (2 steps) to 72 s (4 steps) on 16 vCPUs (AMD EPYC), summing to 5.3 min."]}}